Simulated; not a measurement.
{"formula": "Na4US5", "space_group": "I4/m", "property": "effective masses", "method": {"name": "r²SCAN without spin–orbit coupling or phonons, as the bare bands' conductivity masses, averaged over each edge's carriers at 300 K", "program": "The DFT code and BoltzTraP2 26.3.1"}, "notes": ["A carrier's mass is the harmonic mean over directions.", "The distance to the next band is the least at one k-point, among the states within 0.1 eV of the edge.", "A density-of-states mass gives the effective density of states at 300 K, and can lie under the conductivity mass where a band isn't parabolic.", "Values are capped at 50 mₑ. A heavier mass is only rough, and the interpolation's noise can make it far too light.", "In reality an actinide's 5f bands are much changed by spin–orbit coupling and by correlation, which are left out, so the figures for any edge that is made of them are only a rough guide.", "Coordinates of k are in the reciprocal axes of the conventional cell.", "The remaining notes are on the crystal's structure and ground state.", "With spin–orbit coupling a gap in r²SCAN is usually too narrow, so it needn't be nearer the real one than the gap without."], "caution": "Some of these results are doubtful; see the notes after them.", "values": {"electron_mass_mₑ": "over 50", "electron_masses_by_direction_mₑ": {"in the ab plane": "over 50", "along c": "over 50"}, "electron_density_of_states_mass_mₑ": 36, "effective_density_of_conduction_states_at_300_K_per_cm3": 5.4e+21, "conduction_bottom_at": "zone-boundary point k = (0.5, 0, 0.5)", "distance_to_the_next_conduction_band_eV": 0.09, "hole_mass_mₑ": 5.8, "hole_masses_by_direction_mₑ": {"in the ab plane": 5.9, "along c": 5.5}, "hole_density_of_states_mass_mₑ": 9.0, "effective_density_of_valence_states_at_300_K_per_cm3": 6.8e+20, "valence_top_at": "near k = (0.75, 0, 0)", "distance_to_the_next_valence_band_eV": 0.12}, "structure": {"cell": {"a": 8.969, "c": 5.518}, "sites": [["Na", "8h", 0.1988, 0.4006, 0], ["U", "2a", 0, 0, 0], ["S", "2b", 0, 0, 0.5], ["S", "8h", 0.0836, 0.7326, 0]], "relaxed_in": "r²SCAN", "starting_structure": "a calculated one from the Open Quantum Materials Database"}, "ground_state": {"method": "r²SCAN", "program": "dft", "energy_above_hull_meV_per_atom": 31, "magnetic_order": "none"}, "notes_on_the_results": {"notes": ["Electrons, whose edge lies at the zone-boundary point k = (0.5, 0, 0.5): 490 mₑ in the ab plane and 110 along c, with a harmonic mean of 220. Their density-of-states mass, with all bands and valleys, is 35.7 mₑ. At the edge's own wavevector, the next band lies 0.10 eV higher. Among the states within 0.1 eV of the edge, that vertical distance falls to about 0.09 eV.", "The remaining notes are on the crystal's structure and ground state.", "At its size, the gap in r²SCAN is typically 20 to 40% too narrow, by our tests, and can be under half the real one."], "on_the_method": {"known_error": "We have no test on bands as narrow as its electrons' and holes', whose masses depend strongly on the functional, and whose real carriers often hop as small polarons."}}, "run_times": {"this_property": ["r²SCAN single point with band energies, 3 runs (10 atoms, 45 k-points): from 8 s (bands at 1 k-point) to 19 s (bands at 88 k-points) on 4 vCPUs (Intel Xeon), summing to 40 s.", "r²SCAN single point with band energies, 3 runs (10 atoms, 45 k-points): from 5 s (bands at 280 k-points) to 11 s (bands at 320 k-points) on 16 vCPUs, summing to 26 s.", "BoltzTraP2, band interpolation and Boltzmann transport (10 atoms, 7 bands, 370 irreducible k-points): 5 s on 4 vCPUs (AMD EPYC).", "Together these used 9.9 vCPU-minutes."]}}